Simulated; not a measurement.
{"formula": "C15H10BrClO", "space_group": "P-1", "property": "band gap", "method": {"name": "HSE06, without phonons or spin–orbit coupling, but for the values that name the coupling", "program": "dft", "known_error": ""}, "notes": ["Coordinates of k are in the reciprocal axes of the conventional cell."], "values": {"band_gap_eV": 2.89, "gap_type": "direct", "valence_top_at": "zone-boundary point k = (0.5, 0.5, 0.5)", "conduction_bottom_at": "zone-boundary point k = (0.5, 0.5, 0.5)", "least_direct_gap_eV": 2.89, "band_gap_with_spin_orbit_eV": 2.89}, "structure": {"cell": {"a": 5.872, "b": 7.126, "c": 14.536, "alpha": 87.69, "beta": 83.48, "gamma": 87.53}, "sites": [["C", "2i", 0.0017, 0.0576, 0.1594], ["C", "2i", 0.1027, 0.0852, 0.3418], ["C", "2i", 0.1046, 0.9825, 0.6771], ["C", "2i", 0.155, 0.9998, 0.7677], ["C", "2i", 0.2025, 0.509, 0.7551], ["C", "2i", 0.2121, 0.1286, 0.176], ["C", "2i", 0.2526, 0.4435, 0.8421], ["C", "2i", 0.2603, 0.1379, 0.268], ["C", "2i", 0.3437, 0.2342, 0.0138], ["C", "2i", 0.363, 0.6484, 0.2235], ["C", "2i", 0.365, 0.494, 0.6783], ["C", "2i", 0.3805, 0.1923, 0.1022], ["C", "2i", 0.4193, 0.5847, 0.3095], ["C", "2i", 0.4674, 0.7065, 0.0545], ["C", "2i", 0.4704, 0.3645, 0.8532], ["H", "2i", 0.0388, 0.9544, 0.911], ["H", "2i", 0.0349, 0.5721, 0.7465], ["H", "2i", 0.1401, 0.0951, 0.4126], ["H", "2i", 0.1224, 0.4562, 0.9008], ["H", "2i", 0.174, 0.2272, 0.9918], ["H", "2i", 0.1949, 0.7098, 0.2142], ["H", "2i", 0.3154, 0.0583, 0.7799], ["H", "2i", 0.3251, 0.5423, 0.6102], ["H", "2i", 0.4227, 0.1912, 0.2817], ["H", "2i", 0.448, 0.7877, 0.8793], ["O", "2i", 0.2656, 0.7166, 0.0387], ["Br", "2i", 0.1972, 0.602, 0.4151], ["Cl", "2i", 0.3061, 0.0473, 0.5864]], "relaxed_in": "r²SCAN+rVV10", "starting_structure": "a measured one from the Crystallography Open Database"}, "ground_state": {"method": "r²SCAN+rVV10", "program": "dft", "energy_above_hull_meV_per_atom": 217, "band_gap_eV": 2.21, "magnetic_order": "none"}, "notes_on_the_results": {"notes": ["Spin–orbit coupling doesn't change the gap in r²SCAN on this structure, and so is taken not to change HSE06's."]}, "run_times": {"this_property": ["HSE06 single point with band energies (56 atoms, 16 k-points, bands at 4 k-points): 19 s on 32 vCPUs (AMD EPYC).", "r²SCAN single point, 2 runs (56 atoms): 11 s (16 k-points) and 34 s (72 k-points) on 16 vCPUs (Intel Xeon).", "r²SCAN single point with band energies, 2 runs (56 atoms, 16 k-points): 13 s (bands at 24 k-points) and 30 s (bands at 72 k-points) on 16 vCPUs.", "r²SCAN+SOC single point with band energies (56 atoms, 16 k-points, with a search for the band edges over many further k-points): 20 s on 16 vCPUs (AMD EPYC).", "Together these used 39 vCPU-minutes.", "Of these, the runs added for a study of the band edges with spin–orbit coupling (methods run: r²SCAN, r²SCAN+SOC) used 29 vCPU-minutes.", "A calculation may also rest on runs that weren't added for it."]}}